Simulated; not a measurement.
{"formula": "LiPSeS2", "space_group": "C2/m", "property": "Bader charges", "method": {"name": "r²SCAN, with Bader's analysis of the density", "program": "our DFT code", "known_error": "In our tests on over 100 crystals, our DFT code's and VASP's mean charges of an element differed by 0.01 e in the median, and by about 0.3 e at most, in perchlorates, where our DFT code's match a calculation with all the electrons."}, "notes": ["Sites are numbered by element in the order of the structure's list, and are given only where an element's atoms differ by 0.05 e or more.", "A Bader charge is not an oxidation state: in a salt it's usually smaller, and in an alloy it also counts how the atoms share the space.", "Our own script averages the atoms' charges, and gives any maximum of the density on a bond between two like atoms of a non-metal or metalloid to those atoms.", "The remaining notes are on the crystal's structure and ground state.", "The gap in r²SCAN is typically 20 to 30% too narrow, by our tests."], "values": {"mean_charges_e": {"Li": 0.91, "P": 1.28, "Se": -0.25, "S": -0.97}, "charges_of_unlike_sites_e": {"S1": -0.92, "S2": -1.02}, "mean_basin_volumes_Å3": {"Li": 4.1, "P": 11.9, "Se": 30.2, "S": 31.9}}, "structure": {"cell": {"a": 11.192, "b": 7.226, "c": 6.497, "beta": 123.2}, "sites": [["Li", "4g", 0, 0.2383, 0], ["P", "4i", 0.1579, 0, 0.5705], ["Se", "4h", 0, 0.234, 0.5], ["S", "4i", 0.1968, 0, 0.3037], ["S", "4i", 0.3232, 0, 0.9162]], "relaxed_in": "r²SCAN", "starting_structure": "a calculated one, made by putting other elements into a structure from the Materials Project or the Crystallography Open Database and relaxing it with the learned potential PET-OMat"}, "ground_state": {"method": "r²SCAN", "program": "our DFT code", "energy_above_hull_meV_per_atom": 33, "magnetic_order": "none"}, "run_times": {"this_property": ["Our DFT code, r²SCAN single point with Bader charges (10 atoms, 192 k-points): 24 s on 4 vCPUs (Intel Xeon)."]}}